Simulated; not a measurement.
{"formula": "Ca2MgAg2", "space_group": "P4/mbm", "property": "electric field gradients and quadrupole couplings", "method": {"name": "r²SCAN", "program": "dft", "known_error": "In our tests on 74 crystals, 83 quadrupole couplings of various elements lay typically 10% from the measured ones, and within 25% four times in five, though small ones can be far off."}, "notes": ["The gradients are for atoms at rest. Vzz is the tensor's principal value of largest size. A coupling is the size of eQVzz/h, for the isotope's tabulated quadrupole moment Q (Stone, IAEA, INDC(NDS)-0833, 2021)."], "caution": "Some of these results are doubtful; see the notes after them.", "values": {"sites": {"Ca": {"Vzz_1e21_V_per_m2": 1.17, "asymmetry": 0.26, "isotope": "43Ca", "quadrupole_coupling_size_MHz": 1.15, "highest_NQR_line_MHz": 0.246}, "Mg": {"Vzz_1e21_V_per_m2": 0.98, "asymmetry": 0.0, "Vzz_axis": "along c", "isotope": "25Mg", "quadrupole_coupling_size_MHz": 4.7, "highest_NQR_line_MHz": 1.41}, "Ag": {"Vzz_1e21_V_per_m2": 5.54, "asymmetry": 0.24}}}, "structure": {"cell": {"a": 7.843, "c": 4.193}, "sites": [["Ca", "4g", 0.1723, 0.6723, 0], ["Mg", "2b", 0, 0, 0.5], ["Ag", "4h", 0.3724, 0.8724, 0.5]], "relaxed_in": "r²SCAN", "starting_structure": "a calculated one from the Open Quantum Materials Database"}, "ground_state": {"method": "r²SCAN", "program": "dft", "energy_above_hull_meV_per_atom": 20, "magnetic_order": "none"}, "notes_on_the_results": {"notes": ["At Ca and Ag, a coarser mesh of k-points may change the gradient by up to a quarter, or by 0.04 × 10²¹ V/m² where it is small."]}, "run_times": {"this_property": ["r²SCAN single point with electric field gradients (10 atoms, 1,536 k-points): 18 s on 16 vCPUs (AMD EPYC).", "r²SCAN single point with electric field gradients (10 atoms, 704 k-points): 32 s on 4 vCPUs (AMD EPYC).", "Together these used 6.9 vCPU-minutes."]}}